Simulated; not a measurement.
{"material": "amorphous Ge₃₀Se₃₆Te₃₄", "family": "selector and phase-change alloys", "design": {"base": "Ge", "second": "Te", "second_percent": 34, "third": "Se", "third_percent": 36, "fourth": null, "fourth_percent": 0}, "nominal_atomic_percent": {"Ge": 30.0, "Se": 36.0, "Te": 34.0}, "method": "One cell of this glass, which learned potentials quenched from the melt and DFT then relaxed. One cell's values scatter about the glass's. The melts were cooled under a load, which was chosen to bring six trial glasses near their measured densities. So fast a quench leaves more disorder than a real glass has, and the composition may really crystallise or unmix. VASP then calculated the cells in r²SCAN+rVV10 at one k-point, without spin. A learned potential proposes how the ions follow a strain or a field, and directions in which it slides are pinned. That can leave one cell's modulus a fifth too high. The moduli are Voigt's averages, an upper bound. Neighbours are counted within 0.4 Å of the sum of their covalent radii but not across four-membered rings, and their means are over the atoms. The mean bond length averages each kind of bond's median. The formation energy is from the elements' crystals and molecules, with no correction. The electrons' responses are plain r²SCAN's. The spectrum is of independent electrons on a finer mesh, with the empty bands raised by HSE06's shift. Tauc's line is fitted where α is 100,000 to 400,000 per cm. The index is at 1550 nm, from that spectrum alone. The index leaves out the defects' absorption, below the Tauc gap or under 0.25 eV in r²SCAN. A nearly gapless cell's index can be a fifth from the others'.", "check_against_measurements": {"summary": "Against measurements on chalcogenide films and glasses, this method's mean error, and its root-mean-square error in a change, were: density 3% low and 4% (32 cases, and 1 with no value); Young's modulus 14% low and 20% (32 cases); index 7% high and 11% (18 cases); dielectric constant κ 4% high and 24% (8 cases, and 2 with no value); Tauc gap 22% low and 29% (27 cases). Over amorphous materials of all sorts, they were 1% high and 2% for 50 bond lengths, and 1% high and 13% for 53 coordination numbers. Between like materials the Tauc gap did no better than predicting no change. There were too few cases to judge dielectric constant κ. No formation energy or thermal conductivity was compared.", "properties": {"density": {"bar": "met", "least_change_taken_as_resolved": "10%"}, "Young's modulus": {"bar": "missed, with an error in a change of 20%, against a bar of 13% and 44% for predicting no change", "least_change_taken_as_resolved": "22%"}, "refractive index": {"bar": "missed, with an error in a change of 11%, against a bar of 3.5% and 22% for predicting no change", "least_change_taken_as_resolved": "13%"}, "mean bond length": {"bar": "missed, with an error in a change of 2.7% among films, against a bar of 2% and 22% for predicting no change", "least_change_taken_as_resolved": "4%"}, "mean coordination number": {"bar": "missed, with an error in a change of 13% (15% among films), against a bar of 10% and 69% for predicting no change", "least_change_taken_as_resolved": "17%"}}, "failed": {"Tauc gap, between like materials": "an error in a change of 29%, against a bar of 9% and 24% for predicting no change"}}, "atoms_in_the_cell": {"Ge": 30, "Se": 36, "Te": 34}, "density_g_per_cm3": 4.724, "youngs_modulus_gpa": 15.184, "mean_coordination": 2.64, "mean_bond_length_angstrom": 2.51, "formation_energy_ev_per_atom": -0.086, "static_dielectric_constant": 17.446, "refractive_index": 3.16, "tauc_gap_ev": 0.852, "bulk_modulus_gpa": 12.599, "shear_modulus_gpa": 5.844, "electronic_dielectric_constant": 9.913, "hse06_gap_between_levels_at_gamma_ev": 1.035, "failures": [], "structure_from_the_learned_potential": {"cubic_cell_side_angstrom": 14.818, "positions_angstrom": {"Ge": [[9.854, 3.938, 6.153], [0.768, 9.911, 0.211], [4.332, 10.399, 0.458], [8.97, 2.239, 0.304], [5.463, 3.431, 11.678], [13.059, 4.762, 14.788], [2.751, 1.448, 9.419], [6.464, 14.051, 4.629], [8.741, 1.868, 3.388], [10.221, 1.306, 8.628], [7.474, 10.025, 13.656], [1.468, 9.612, 2.508], [1.699, 3.553, 0.815], [4.178, 6.16, 7.188], [13.734, 12.526, 1.459], [13.793, 11.192, 8.669], [1.524, 4.548, 7.436], [0.978, 0.578, 2.511], [12.414, 9.179, 2.436], [4.709, 13.375, 8.532], [2.803, 14.719, 5.327], [4.688, 11.506, 11.823], [9.03, 2.494, 11.873], [6.962, 6.275, 9.485], [4.596, 4.375, 0.288], [2.442, 12.593, 9.21], [10.075, 11.167, 12.062], [4.609, 0.024, 2.074], [6.506, 8.918, 6.348], [10.526, 12.537, 8.677]], "Se": [[5.5, 2.525, 13.871], [3.548, 3.668, 2.313], [4.402, 12.461, 14.033], [1.703, 14.429, 10.533], [6.197, 12.98, 2.573], [0.68, 12.284, 14.698], [5.945, 13.108, 10.582], [3.603, 10.651, 2.725], [6.167, 4.959, 7.692], [0.889, 2.363, 8.209], [13.566, 14.62, 2.528], [2.679, 10.806, 10.763], [8.56, 2.531, 7.517], [12.722, 13.227, 9.425], [0.962, 11.857, 7.491], [8.411, 4.057, 4.282], [8.985, 14.198, 9.306], [14.553, 4.425, 1.814], [10.643, 1.848, 1.937], [9.178, 0.658, 13.38], [3.191, 3.194, 10.933], [7.083, 2.2, 10.49], [11.026, 2.41, 10.559], [3.223, 4.499, 5.775], [8.736, 14.8, 4.842], [2.418, 13.595, 3.005], [4.62, 0.9, 8.077], [9.9, 10.551, 9.774], [5.844, 5.803, 11.593], [5.755, 9.371, 12.134], [2.567, 4.976, 13.956], [7.059, 2.007, 1.705], [4.945, 1.085, 4.463], [6.568, 9.741, 1.003], [4.244, 8.184, 5.901], [1.538, 1.245, 0.273]], "Te": [[2.445, 6.304, 9.113], [12.036, 2.757, 5.305], [13.958, 6.334, 12.83], [14.174, 5.412, 6.174], [8.929, 9.924, 4.941], [12.265, 12.482, 12.558], [10.147, 10.536, 2.466], [12.105, 6.819, 3.531], [7.78, 7.255, 4.491], [2.794, 8.763, 13.914], [14.171, 10.865, 3.623], [14.19, 4.543, 10.702], [11.336, 12.529, 0.373], [14.805, 2.417, 12.37], [9.512, 5.771, 9.773], [10.837, 12.176, 6.118], [1.138, 1.992, 4.629], [0.653, 7.825, 5.843], [14.056, 9.597, 10.681], [8.129, 12.477, 13.242], [1.56, 7.177, 3.247], [6.647, 8.777, 8.962], [12.377, 0.802, 7.246], [5.89, 12.254, 6.502], [10.974, 5.879, 1.166], [10.205, 6.343, 7.213], [9.714, 8.816, 13.186], [13.771, 7.648, 8.722], [12.467, 2.449, 13.767], [13.247, 8.827, 14.771], [12.316, 9.807, 7.007], [8.972, 4.436, 13.659], [6.252, 6.304, 0.679], [5.273, 7.01, 3.27]]}}, "structure_relaxed_by_dft": {"cubic_cell_side_angstrom": 14.873, "positions_angstrom": {"Ge": [[9.839, 3.987, 6.163], [0.745, 9.919, 0.279], [4.291, 10.428, 0.432], [9.0, 2.282, 0.341], [5.526, 3.333, 11.718], [13.181, 4.877, 14.756], [2.85, 1.348, 9.426], [6.448, 14.195, 4.621], [8.77, 1.964, 3.454], [10.188, 1.331, 8.616], [7.42, 10.094, 13.695], [1.461, 9.628, 2.574], [1.754, 3.582, 0.694], [4.208, 6.142, 7.235], [13.774, 12.583, 1.462], [13.797, 11.264, 8.751], [1.565, 4.458, 7.499], [0.926, 0.632, 2.399], [12.482, 9.212, 2.497], [4.733, 13.286, 8.51], [2.714, 0.169, 5.297], [4.667, 11.435, 11.822], [9.098, 2.414, 11.93], [7.012, 6.186, 9.484], [4.708, 4.386, 0.292], [2.463, 12.537, 9.191], [10.06, 11.312, 12.121], [4.559, 0.139, 2.075], [6.481, 9.052, 6.403], [10.545, 12.63, 8.706]], "Se": [[5.625, 2.519, 13.944], [3.559, 3.673, 2.259], [4.384, 12.46, 13.995], [1.717, 14.393, 10.473], [6.174, 13.152, 2.546], [0.699, 12.308, 14.817], [5.975, 12.961, 10.55], [3.574, 10.741, 2.689], [6.22, 4.941, 7.636], [1.007, 2.23, 8.163], [13.564, 14.728, 2.394], [2.664, 10.753, 10.751], [8.537, 2.614, 7.555], [12.733, 13.327, 9.503], [0.936, 11.793, 7.519], [8.413, 4.181, 4.275], [8.941, 14.261, 9.242], [14.702, 4.536, 1.707], [10.667, 1.949, 1.996], [9.402, 0.671, 13.526], [3.231, 2.858, 11.184], [7.119, 1.987, 10.611], [11.08, 2.247, 10.598], [3.224, 4.52, 5.791], [8.718, 0.047, 4.88], [2.371, 13.759, 3.06], [4.749, 0.774, 8.131], [9.819, 10.686, 9.837], [5.858, 5.696, 11.578], [5.737, 9.331, 12.188], [2.737, 4.933, 13.886], [7.09, 2.059, 1.745], [4.974, 1.215, 4.443], [6.526, 9.806, 0.999], [4.228, 8.194, 6.01], [1.514, 1.264, 0.162]], "Te": [[2.561, 6.089, 9.246], [11.92, 2.714, 5.23], [14.248, 6.438, 12.853], [14.239, 5.41, 6.335], [9.048, 9.948, 5.033], [12.248, 12.663, 12.607], [10.202, 10.537, 2.56], [12.269, 6.812, 3.522], [7.76, 7.344, 4.612], [2.733, 8.75, 14.009], [14.23, 10.939, 3.653], [14.161, 4.693, 10.685], [11.365, 12.514, 0.396], [14.849, 2.543, 12.287], [9.545, 5.662, 9.855], [10.931, 12.274, 6.163], [1.067, 2.193, 4.408], [0.685, 7.8, 6.127], [13.971, 9.696, 10.795], [8.075, 12.556, 13.33], [1.653, 7.235, 3.44], [6.784, 8.693, 8.981], [12.42, 0.966, 7.322], [5.967, 12.286, 6.425], [11.095, 5.93, 1.174], [10.302, 6.301, 7.336], [9.689, 8.938, 13.217], [13.855, 7.746, 8.805], [12.529, 2.579, 13.728], [13.274, 8.858, 14.859], [12.32, 9.857, 7.106], [9.011, 4.418, 13.658], [6.288, 6.352, 0.745], [5.232, 7.078, 3.332]]}}, "run_times": ["melt and quench on a learned NEP in LAMMPS, and an anneal on PET-MAD-S 1.6, 6 runs (100 atoms): 626 to 1,385 s each on 4 vCPUs (AMD EPYC, Intel Xeon).", "r²SCAN+rVV10 relaxation in VASP, 6 runs (100 atoms): 542 to 1,729 s each on 16 vCPUs (AMD EPYC, Intel Xeon).", "r²SCAN response to a field in VASP, 3 runs (100 atoms): 1,876 to 3,770 s each on 16 vCPUs (AMD EPYC, Intel Xeon).", "r²SCAN+rVV10 force constants in VASP, 3 runs (100 atoms): 477 to 847 s each on 16 vCPUs (AMD EPYC, Intel Xeon).", "r²SCAN+rVV10 elastic constants in VASP, 6 runs (100 atoms): 662 to 1,584 s each on 16 vCPUs (AMD EPYC, Intel Xeon).", "HSE06 levels in VASP, 4 runs (100 atoms): 168 to 260 s each on 16 vCPUs (Intel Xeon).", "r²SCAN optical spectrum in VASP, 4 runs (100 atoms): 506 to 596 s each on 16 vCPUs (AMD EPYC, Intel Xeon).", "r²SCAN response to a field in VASP, with no result: 194 s on 16 vCPUs (AMD EPYC)."]}